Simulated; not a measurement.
{"formula": "La5RuGa2", "space_group": "Pbam", "property": "optical response and colour of a metal", "method": {"name": "r²SCAN", "program": "dft", "known_error": "In our tests on 21 metals, its reflectance near 633 nm missed the measured one by 4 percentage points in the median, but by 19 to 28 in copper, TiN and AuAl₂, and in an earlier test by 38 in VN."}, "notes": ["The spectrum is that of independent particles, without local fields or spin–orbit coupling. The free electrons' damping isn't calculated, but taken as 0.1 eV. The transitions between bands are smeared by 0.1 eV, and their lifetimes, which would smooth peaks and dips, are left out.", "A reflectance is a flat surface's at normal incidence, and the colour is that of its mirror reflection in daylight. They and ε are means over polarisations. The film is free-standing and has that mean ε, and the sunlight is AM1.5G. The sphere is far smaller than the wavelength, and a value for a range is a mean over photon energy.", "r²SCAN misplaces the f levels of La, so the transitions from or to them are unreliable.", "The lowest plasmon is taken as the first energy at which ε₁ rises through zero with an ε₂ under 2, or under 5 if that zero is sharp. The strongest peak of energy loss can lie far higher. Over 8 eV ε₁ often grazes zero, so the plasmon can be many eV wide, and another zero could have counted. Its energy hasn't been tested against measurement."], "structure": {"cell": {"a": 8.089, "b": 12.216, "c": 4.765}, "sites": [["La", "2a", 0, 0, 0], ["La", "4g", 0.1434, 0.2987, 0], ["La", "4h", 0.1864, 0.5754, 0.5], ["Ru", "2c", 0, 0.5, 0], ["Ga", "4h", 0.0706, 0.8331, 0.5]], "relaxed_in": "r²SCAN", "starting_structure": "a calculated one from the Alexandria database"}, "values": {"unscreened_plasma_energy_of_free_electrons_eV": 2.12, "least_unscreened_plasma_energy_over_polarisations_eV": 2.06, "polarisation_of_plasmon_and_onset": "none, as they are those of the mean ε", "lowest_plasmon_eV": 11.76, "interband_onset_eV": null, "reflectance_percent": {"450 nm": 54, "550 nm": 56, "633 nm": 57, "650 nm": 57}, "permittivity_at_633_nm": {"ε1": -1.3, "ε2": 23}, "interband_ε2": {"0.5 eV": 73, "0.75 eV": 56, "1 eV": 36, "1.25 eV": 29, "1.5 eV": 24, "2 eV": 22, "3 eV": 12, "5 eV": 7.0}, "plasmonic_quality_−ε1/ε2_at_633_nm": 0.06, "colour_CIELAB": {"L*": 80, "a*": 0, "b*": 2, "C*": 2}, "sunlight_absorbed_by_an_opaque_piece_percent": 42, "daylight_through_a_10_nm_film_percent": 22, "width_of_hyperbolic_range_eV": 0.0, "absorption_of_a_small_sphere_in_water_um2_per_um3": {"400 to 700 nm": 16, "700 to 1350 nm": 5.1}, "mean_interband_ε2_from_800_to_2500_nm": 42}, "ground_state": {"method": "r²SCAN", "program": "dft", "energy_above_hull_meV_per_atom": 2, "magnetic_order": "none"}, "notes_on_the_results": {"notes": ["The free electrons' plasma energy is 2.12 eV (2.1 along a, 2.2 along b and 2.1 along c). The mean ε₁ first rises through zero at 0.22 eV, but with an ε₂ of 141 that is too damped to count as a plasmon. The lowest zero that is sharp, or has little loss, is the plasmon at 11.76 eV.", "The mean ε₂ of the transitions between bands is already over 1 at 0.3 eV, the lowest energy that is looked at, so no onset is given. A clear window, in which it stays under 1 just above the plasmon, is looked for only where the plasmon lies under 5 eV.", "At 633 nm, depending on the polarisation, it reflects 59% along a, 57% along b and 54% along c, a contrast of 5 points.", "The absorption of a small sphere of it in water has no strong, clear peak between 0.5 and 5 eV, but rises to 78 μm² per μm³ by 5 eV. The sphere's plasmon needs ε₁ near −3.5 and a small ε₂.", "From 0.61 eV to 1.73 eV, ε₁ is negative for one polarisation and positive for another. But to count as hyperbolic it has to be larger in size than ε₂ in both, and no such range is 0.05 eV wide. Within that stretch it comes nearest at 0.96 eV, where ε is 13 + 34i along a, −16 + 40i along b and −5.0 + 39i along c."]}, "run_times": {"this_property": ["r²SCAN single point with independent-particle optics (16 atoms, 144 k-points, 72-point k-mesh for the optics, 355 bands, k·p interpolation between the k-points): 95 s on 16 vCPUs (AMD EPYC)."]}}